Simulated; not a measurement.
{"formula": "Cu3NbTe2Se2", "space_group": "Cmm2", "property": "electric field gradients and quadrupole couplings", "method": {"name": "r²SCAN+rVV10", "program": "dft", "known_error": "In our tests on 74 crystals, 83 quadrupole couplings of various elements lay typically 10% from the measured ones, and within 25% four times in five, though small ones can be far off."}, "notes": ["The gradients are for atoms at rest. Vzz is the tensor's principal value of largest size. A coupling is the size of eQVzz/h, for the isotope's tabulated quadrupole moment Q (Stone, IAEA, INDC(NDS)-0833, 2021). A site's number counts its element's sites in the structure's order.", "Spin–orbit coupling is left out, which can move the gradients at and beside Te. In our tests it moved some heavy elements' by next to nothing, and Bi's in Bi₂Se₃ by over half.", "The remaining notes are on the crystal's structure and ground state.", "r²SCAN+rVV10 puts Cu's and Ag's filled d levels too high, so such a compound's gap is typically 0.6 to 1.1 eV too narrow, and can close."], "values": {"sites": {"Cu1": {"Vzz_1e21_V_per_m2": -1.78, "asymmetry": 0.08, "Vzz_axis": "along c", "isotope": "63Cu", "quadrupole_coupling_size_MHz": 9.47, "highest_NQR_line_MHz": 4.74}, "Cu2": {"Vzz_1e21_V_per_m2": -1.73, "asymmetry": 0.03, "Vzz_axis": "at 56° to its shortest bond (to Se)", "isotope": "63Cu", "quadrupole_coupling_size_MHz": 9.18, "highest_NQR_line_MHz": 4.59}, "Nb": {"Vzz_1e21_V_per_m2": 1.05, "asymmetry": 0.43, "isotope": "93Nb", "quadrupole_coupling_size_MHz": 8.15, "highest_NQR_line_MHz": 1.34}, "Te": {"Vzz_1e21_V_per_m2": -9.32, "asymmetry": 0.05}, "Se": {"Vzz_1e21_V_per_m2": -8.73, "asymmetry": 0.01}}}, "structure": {"cell": {"a": 8.076, "b": 8.251, "c": 5.742}, "sites": [["Cu", "2a", 0, 0, 0], ["Cu", "4c", 0.25, 0.25, 0.4865], ["Nb", "2a", 0, 0, 0.4936], ["Te", "4d", 0.2685, 0, 0.7588], ["Se", "4e", 0, 0.2421, 0.2472]], "relaxed_in": "r²SCAN+rVV10", "starting_structure": "a calculated one from the Materials Project"}, "ground_state": {"method": "r²SCAN+rVV10", "program": "dft", "energy_above_hull_meV_per_atom": 2, "magnetic_order": "none"}, "notes_on_the_results": {"notes": ["By Löwdin's projections, Cu1's d orbitals hold 9.75 electrons, and dxy + dx²−y² − (dxz + dyz)/2 − dz² is +0.03, with z along the axis of Vzz; Cu2's d orbitals hold 9.76 electrons, and dxy + dx²−y² − (dxz + dyz)/2 − dz² is +0.03, with z along the axis of Vzz. These counts move charge from anions to cations, so they compare only between sites with like neighbours, and to about 0.03 electron. A positive imbalance makes Vzz more positive, but uneven p orbitals, which aren't counted, often outweigh it."]}, "run_times": {"this_property": ["r²SCAN+rVV10 single point with electric field gradients (8 atoms, 200 k-points): 33 s on 4 vCPUs (AMD EPYC).", "r²SCAN+rVV10 single point (8 atoms, 200 k-points): 40 s on 4 vCPUs (AMD EPYC).", "Together these used 4.9 vCPU-minutes."]}}